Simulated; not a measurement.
{"formula": "SrAg5Ga2", "space_group": "Immm", "property": "orbital make-up of the electronic states", "method": {"name": "r²SCAN, with Löwdin's projections of the states", "program": "our DFT code", "known_error": "In our tests on 61 crystals, our DFT code and VASP agreed within 0.05 eV on a centre and 1 point on a share nine times in ten, but another choice of orbitals often changes a share by 10 to 60% of itself, and typically moves a centre by 0.1 eV, or by 0.3 for an early metal's d and 0.7 for a metal's p."}, "notes": ["Our DFT code projects the states on free atoms' orbitals, made orthogonal by Löwdin's method, and our own script averages over energy, so counts and shares are approximate.", "A shell's centre is the mean energy of the middle 80% of its filled states, over all its element's atoms, and its marks are the means around their 10% and 90% points. Its count includes its share of the bonds, so a formally empty shell has one too.", "Energies are from the Fermi level, and states are counted down to −12 eV, or −17 for Ga 4s and Ga 4p. A shell may have gaps between its marks, so its centre is a mean and needn't be a level. Weight in a distant band can pull a mark far out, and the centre too.", "Densities of states are of both spins, and are converged to about 5%, except beside narrow peaks and in dips. Those at the Fermi level are averaged over about 0.1 eV, so beside a steep edge they take in its tail.", "The rest of the states lies in shells that aren't named, such as most elements' outer s, or in no orbital, as between the atoms. Most metals' empty p shells aren't projected on, so their neighbours' counts and shares take in part of that weight.", "The empty d shell of Sr is projected on for the shares, and not for the counts.", "The d shell of Sr is wide enough to take in part of the neighbours' states, so its weight at the Fermi level can be too high."], "values": {"filled_shells": {"Ag 4d": {"electrons_per_atom": 9.8, "centre_eV": -4.94, "lower_mark_eV": -5.9, "upper_mark_eV": -3.9}, "Ga 4s": {"electrons_per_atom": 1.5, "centre_eV": -6.4, "lower_mark_eV": -8.4, "upper_mark_eV": -1.8}, "Ga 4p": {"electrons_per_atom": 2.8, "centre_eV": -2.47, "lower_mark_eV": -5.8, "upper_mark_eV": -0.3}}, "states_at_the_fermi_level_per_eV_per_atom": 0.39, "mean_states_per_eV_per_atom_in_ranges_from_the_fermi_level": {"−1.5 to 0 eV": 0.4, "−0.3 to 0 eV": 0.45, "0 to 0.3 eV": 0.34, "0 to 1.5 eV": 0.35}, "shares_at_the_fermi_level_percent": {"Ga 4p": 46, "Sr 4d": 17, "Ag 4d": 10, "Ga 4s": 4, "the rest": 22}, "states_at_the_fermi_level_per_eV_per_atom_of_its_element": {"Sr 4d": 0.54, "Ag 4d": 0.064, "Ga 4s": 0.062, "Ga 4p": 0.73}}, "structure": {"cell": {"a": 4.171, "b": 7.59, "c": 10.314}, "sites": [["Sr", "2a", 0, 0, 0], ["Ag", "2d", 0.5, 0, 0.5], ["Ag", "8l", 0, 0.1867, 0.3545], ["Ga", "4j", 0.5, 0, 0.245]], "relaxed_in": "r²SCAN", "starting_structure": "a calculated one from the Alexandria database"}, "ground_state": {"method": "r²SCAN", "program": "our DFT code", "energy_above_hull_meV_per_atom": 71, "magnetic_order": "none"}, "notes_on_the_results": {"notes": ["Within 1.5 eV of the Fermi level the density of states, per eV and atom and averaged over about 0.1 eV, is highest (0.46) at −0.15 eV. Within 1.5 eV of the Fermi level it is lowest (0.26) at the lower end of that range."]}, "run_times": {"this_property": ["Our DFT code, r²SCAN single point with density of states, 2 runs (8 atoms, 10×10×10 k-mesh, 18×18×18 k-mesh for the density of states): 54 to 70 s each on 16 vCPUs (AMD EPYC).", "Of these, the runs added for the analysis of the shells (methods run: r²SCAN) used 14 vCPU-minutes.", "Of these, the runs added for the analysis of the Fermi level (methods run: r²SCAN) used 19 vCPU-minutes.", "A calculation may also rest on runs that weren't added for it."]}}